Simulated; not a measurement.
{"material": "amorphous Si₅₈H₄₂ at 1.839 g/cm³", "family": "covalent amorphous films", "design": {"base": "Si", "second": "H", "second_percent": 42, "third": null, "third_percent": 0, "fourth": null, "fourth_percent": 0, "packing": 88}, "nominal_atomic_percent": {"H": 42.0, "Si": 58.0}, "method": "One cell of this glass, which learned potentials quenched from the melt and DFT then relaxed. One cell's values scatter about the glass's. Springs hindered gas molecules from forming while it was hot, and where there is Si they also hinder any O from bonding to C or H. The density is an input. So fast a quench leaves far more dangling bonds than a real film has, and the composition may really crystallise or unmix. VASP then calculated the cells in r²SCAN+rVV10 at one k-point, without spin. A cell counts as relaxed if no force is over 0.15 eV/Å. A learned potential proposes how the ions follow a strain or a field, and directions in which it slides are pinned. That can leave one cell's modulus a fifth too high. The moduli are Voigt's averages, an upper bound. Neighbours are counted within 0.4 Å of the sum of their covalent radii but not across four-membered rings, and their means are over the atoms other than hydrogen. The mean bond length averages each kind of bond's median, and leaves out bonds to hydrogen. The formation energy is from the elements' crystals and molecules, whose runs had their own cutoff and k-meshes, with no correction. The electrons' responses are plain r²SCAN's. The spectrum is of independent electrons on a finer mesh, with the empty bands raised by HSE06's shift. The index is at 633 nm, from ε∞ in a finite field, with that spectrum's dispersion. A defect's absorption can pull a cell's index below √ε∞.", "check_against_measurements": {"summary": "Against measurements on deposited films, at their measured densities, this method's mean error, and its root-mean-square error in a change, were: Young's modulus 15% high and 31% (9 cases, and 4 with no value); index 31% high and 76% (10 cases, and 7 with no value); dielectric constant κ 4% low and 23% (13 cases, and 1 with no value). Over amorphous materials of all sorts, they were 1% high and 2% for 50 bond lengths, and 1% high and 13% for 53 coordination numbers. The index did no better than predicting no change. No formation energy or thermal conductivity was compared.", "properties": {"Young's modulus": {"bar": "missed, with an error in a change of 31%, against a bar of 22% and 143% for predicting no change", "least_change_taken_as_resolved": "37%"}, "dielectric constant κ": {"bar": "missed, with an error in a change of 23%, against a bar of 15% and 40% for predicting no change", "least_change_taken_as_resolved": "27%"}, "mean bond length": {"bar": "missed, with an error in a change of 2.7% among films, against a bar of 2% and 22% for predicting no change", "least_change_taken_as_resolved": "4%"}, "mean coordination number": {"bar": "missed, with an error in a change of 13% (15% among films), against a bar of 10% and 69% for predicting no change", "least_change_taken_as_resolved": "17%"}}, "failed": {"refractive index": "an error in a change of 76%, against a bar of 3.5% and 18% for predicting no change"}}, "atoms_in_the_cell": {"H": 60, "Si": 83}, "density_g_per_cm3": 1.839, "youngs_modulus_gpa": 56.928, "mean_coordination": 4.0, "mean_bond_length_angstrom": 2.336, "formation_energy_ev_per_atom": 0.174, "pressure_gpa": 1.828, "static_dielectric_constant": 8.859, "refractive_index": 3.028, "bulk_modulus_gpa": 36.383, "shear_modulus_gpa": 22.969, "electronic_dielectric_constant": 7.625, "hse06_gap_between_levels_at_gamma_ev": 1.536, "failures": [], "structure_from_the_learned_potential": {"cubic_cell_side_angstrom": 12.926, "positions_angstrom": {"H": [[6.031, 4.837, 1.827], [0.232, 7.417, 8.642], [0.621, 11.639, 8.31], [4.623, 5.478, 4.891], [5.724, 7.627, 11.004], [11.35, 9.843, 0.105], [9.091, 5.884, 4.928], [9.415, 4.496, 10.281], [10.362, 7.5, 5.499], [4.191, 4.029, 2.74], [3.728, 8.959, 11.097], [1.593, 4.513, 10.84], [11.175, 0.365, 8.261], [12.802, 6.659, 10.621], [10.587, 7.439, 3.541], [2.691, 3.036, 8.629], [12.828, 7.387, 6.048], [10.259, 11.259, 0.636], [2.015, 7.991, 10.153], [0.666, 2.271, 11.143], [5.846, 7.1, 1.185], [3.702, 6.454, 6.737], [8.931, 10.024, 10.162], [5.508, 3.515, 4.823], [12.07, 4.463, 7.037], [8.098, 4.043, 1.244], [10.653, 5.569, 8.496], [7.22, 6.169, 10.434], [3.029, 6.881, 12.461], [9.861, 4.139, 12.55], [6.807, 2.501, 3.005], [8.719, 12.687, 4.615], [4.995, 6.181, 9.949], [8.86, 2.046, 2.11], [7.603, 7.964, 0.656], [6.125, 9.369, 1.13], [7.709, 8.311, 9.637], [11.259, 2.748, 8.509], [8.996, 3.22, 8.42], [1.963, 4.894, 7.245], [4.958, 7.765, 4.42], [3.657, 9.081, 6.804], [11.045, 9.444, 9.14], [0.581, 10.894, 10.548], [11.107, 3.61, 1.202], [0.936, 8.419, 12.135], [11.945, 2.473, 12.764], [10.441, 8.629, 11.569], [6.79, 5.965, 4.414], [6.504, 5.246, 12.289], [4.405, 10.3, 5.359], [0.146, 9.339, 4.693], [11.951, 9.914, 6.955], [10.046, 1.592, 4.575], [4.763, 4.124, 6.966], [6.382, 7.464, 6.543], [6.704, 8.122, 2.995], [3.74, 8.01, 1.406], [11.68, 4.583, 10.814], [8.784, 1.204, 8.654]], "Si": [[7.349, 8.541, 6.164], [8.01, 5.141, 4.236], [8.923, 10.196, 3.205], [9.644, 11.56, 4.921], [5.787, 12.887, 4.578], [1.31, 4.845, 3.554], [3.293, 2.037, 11.979], [8.702, 5.165, 2.0], [11.015, 4.836, 2.037], [9.136, 11.3, 7.264], [4.344, 4.948, 9.424], [12.127, 3.871, 3.836], [6.839, 10.581, 7.196], [3.02, 4.192, 11.166], [9.917, 7.238, 11.703], [9.939, 2.248, 5.905], [3.337, 10.739, 2.508], [11.119, 1.235, 12.821], [8.071, 11.052, 9.53], [12.667, 5.879, 0.684], [1.672, 11.472, 7.265], [4.444, 3.247, 5.819], [11.911, 1.549, 3.144], [5.102, 10.698, 4.106], [5.21, 9.006, 11.022], [2.276, 2.454, 1.069], [10.702, 9.629, 7.706], [4.203, 11.719, 0.554], [11.908, 9.34, 1.383], [2.493, 8.534, 2.031], [5.068, 5.961, 1.717], [6.246, 3.58, 9.366], [4.678, 1.002, 6.315], [2.211, 9.228, 7.111], [7.493, 11.978, 12.873], [1.687, 7.673, 8.747], [11.347, 1.467, 9.251], [6.799, 3.939, 11.641], [1.574, 4.623, 1.261], [0.704, 8.046, 0.637], [11.835, 5.912, 11.452], [11.964, 3.339, 6.068], [9.977, 1.093, 1.873], [7.878, 3.274, 5.668], [9.291, 6.07, 8.147], [9.543, 7.85, 6.683], [3.702, 2.62, 2.859], [6.109, 1.282, 10.109], [9.195, 11.811, 1.501], [8.96, 0.665, 7.29], [6.977, 1.137, 6.206], [12.696, 12.522, 0.324], [0.969, 1.959, 6.142], [6.939, 9.247, 3.93], [0.862, 0.888, 1.872], [2.904, 5.872, 7.844], [9.077, 3.604, 11.414], [4.625, 12.43, 9.731], [5.831, 10.467, 9.324], [10.143, 8.361, 2.459], [4.295, 6.538, 3.914], [0.912, 8.283, 5.421], [12.589, 11.298, 2.362], [3.362, 5.559, 0.141], [0.522, 1.231, 10.09], [5.734, 1.477, 2.876], [3.167, 12.604, 11.573], [1.928, 1.8, 8.303], [7.989, 0.055, 10.783], [0.925, 12.156, 11.259], [5.571, 2.073, 12.237], [0.824, 12.615, 5.427], [2.436, 3.193, 4.751], [5.905, 10.241, 12.872], [2.052, 7.06, 3.833], [1.671, 12.128, 3.28], [8.346, 7.025, 10.015], [9.813, 1.436, 10.962], [8.858, 7.209, 0.886], [3.351, 0.031, 7.91], [5.869, 0.42, 0.871], [11.738, 12.399, 4.281], [7.977, 4.129, 7.84]]}}, "structure_relaxed_by_dft": {"cubic_cell_side_angstrom": 12.926, "positions_angstrom": {"H": [[6.035, 4.863, 1.8], [0.16, 7.536, 8.684], [0.641, 11.645, 8.335], [4.654, 5.526, 4.894], [5.902, 7.638, 11.073], [11.315, 9.801, 0.124], [9.112, 5.864, 4.939], [9.438, 4.514, 10.256], [10.371, 7.628, 5.471], [4.24, 4.041, 2.766], [3.802, 8.833, 11.095], [1.602, 4.553, 10.852], [11.199, 0.412, 8.276], [12.856, 6.538, 10.576], [10.507, 7.408, 3.527], [2.713, 3.011, 8.649], [12.868, 7.312, 6.1], [10.315, 11.283, 0.717], [2.009, 7.98, 10.196], [0.716, 2.267, 11.165], [5.846, 7.157, 1.17], [3.418, 6.363, 6.638], [8.917, 10.0, 10.252], [5.503, 3.528, 4.865], [12.104, 4.46, 7.059], [8.088, 4.034, 1.237], [10.695, 5.496, 8.435], [7.279, 6.13, 10.381], [3.012, 6.908, 12.435], [9.835, 4.176, 12.559], [6.797, 2.51, 3.064], [8.722, 12.704, 4.584], [4.96, 6.272, 9.882], [8.829, 2.08, 2.09], [7.622, 7.961, 0.539], [6.181, 9.444, 1.166], [7.802, 8.279, 9.559], [11.288, 2.824, 8.54], [8.969, 3.198, 8.412], [1.758, 4.822, 7.418], [4.918, 7.827, 4.359], [3.666, 9.026, 6.837], [11.059, 9.42, 9.197], [0.575, 10.888, 10.551], [11.13, 3.604, 1.199], [0.874, 8.415, 12.127], [11.921, 2.482, 12.743], [10.523, 8.575, 11.53], [6.794, 5.989, 4.426], [6.458, 5.304, 12.234], [4.348, 10.291, 5.359], [0.078, 9.297, 4.754], [12.027, 9.846, 7.009], [10.077, 1.594, 4.577], [4.694, 4.096, 7.031], [6.425, 7.422, 6.577], [6.735, 8.084, 3.01], [3.744, 8.02, 1.394], [11.686, 4.466, 10.864], [8.754, 1.175, 8.653]], "Si": [[7.347, 8.539, 6.19], [8.009, 5.157, 4.227], [8.888, 10.206, 3.198], [9.63, 11.563, 4.915], [5.76, 12.86, 4.565], [1.315, 4.856, 3.561], [3.3, 2.056, 11.965], [8.699, 5.168, 1.98], [11.01, 4.829, 2.042], [9.182, 11.288, 7.256], [4.322, 5.006, 9.403], [12.126, 3.868, 3.839], [6.815, 10.614, 7.179], [3.034, 4.22, 11.163], [9.977, 7.19, 11.672], [9.945, 2.258, 5.904], [3.322, 10.746, 2.497], [11.087, 1.242, 12.822], [8.066, 10.996, 9.549], [12.666, 5.853, 0.679], [1.674, 11.46, 7.269], [4.434, 3.233, 5.855], [11.902, 1.544, 3.151], [5.073, 10.667, 4.11], [5.284, 8.981, 11.047], [2.275, 2.478, 1.056], [10.754, 9.628, 7.755], [4.215, 11.758, 0.568], [11.899, 9.325, 1.407], [2.486, 8.534, 2.014], [5.078, 5.999, 1.698], [6.218, 3.615, 9.328], [4.698, 0.984, 6.343], [2.221, 9.211, 7.141], [7.507, 11.996, 12.816], [1.634, 7.689, 8.791], [11.353, 1.526, 9.264], [6.781, 3.985, 11.613], [1.601, 4.648, 1.274], [0.684, 8.028, 0.633], [11.878, 5.826, 11.431], [11.969, 3.347, 6.082], [9.943, 1.115, 1.884], [7.87, 3.259, 5.626], [9.343, 6.027, 8.087], [9.564, 7.875, 6.693], [3.71, 2.641, 2.844], [6.082, 1.312, 10.084], [9.178, 11.828, 1.492], [8.977, 0.652, 7.286], [7.005, 1.084, 6.154], [12.683, 12.548, 0.325], [0.975, 1.952, 6.138], [6.923, 9.224, 3.948], [0.87, 0.914, 1.862], [2.757, 5.833, 7.864], [9.061, 3.651, 11.405], [4.624, 12.426, 9.76], [5.837, 10.463, 9.331], [10.108, 8.36, 2.451], [4.296, 6.554, 3.891], [0.9, 8.263, 5.462], [12.586, 11.298, 2.345], [3.368, 5.594, 0.129], [0.531, 1.237, 10.102], [5.734, 1.478, 2.878], [3.158, 12.613, 11.589], [1.941, 1.782, 8.305], [7.985, 0.08, 10.701], [0.914, 12.152, 11.264], [5.577, 2.112, 12.22], [0.817, 12.6, 5.43], [2.447, 3.205, 4.758], [5.908, 10.273, 12.879], [2.043, 7.079, 3.841], [1.666, 12.147, 3.273], [8.413, 6.985, 9.964], [9.794, 1.477, 10.958], [8.865, 7.2, 0.836], [3.357, 0.004, 7.922], [5.904, 0.464, 0.848], [11.729, 12.395, 4.278], [7.967, 4.121, 7.8]]}}, "run_times": ["melt and quenches on learned NEPs in LAMMPS, and an anneal on PET-MAD-S 1.6, 6 runs (142 to 143 atoms): 5,022 to 6,532 s each on 4 vCPUs (AMD EPYC).", "r²SCAN+rVV10 relaxation in VASP, 6 runs (142 to 143 atoms): 341 to 972 s each on 16 vCPUs (AMD EPYC).", "r²SCAN response to a field in VASP, 4 runs (143 atoms): 613 to 940 s each on 16 vCPUs (AMD EPYC).", "r²SCAN+rVV10 force constants in VASP, 4 runs (143 atoms): 424 to 591 s each on 16 vCPUs (AMD EPYC, Intel Xeon).", "r²SCAN+rVV10 elastic constants in VASP, 6 runs (142 to 143 atoms): 470 to 1,108 s each on 16 vCPUs (AMD EPYC, Intel Xeon).", "HSE06 levels in VASP, 4 runs (143 atoms): 88 to 121 s each on 16 vCPUs (AMD EPYC).", "r²SCAN optical spectrum in VASP, 4 runs (143 atoms): 286 to 498 s each on 16 vCPUs (AMD EPYC, Intel Xeon)."]}